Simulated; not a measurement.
{"formula": "Sc3TiSn2C2", "space_group": "P3m1", "property": "orbital make-up of the electronic states", "method": {"name": "r²SCAN, with Löwdin's projections of the states", "program": "our DFT code", "known_error": "In our tests on 61 crystals, our DFT code and VASP agreed within 0.05 eV on a centre and 1 point on a share nine times in ten, but another choice of orbitals often changes a share by 10 to 60% of itself, and typically moves a centre by 0.1 eV, or by 0.3 for an early metal's d and 0.7 for a metal's p."}, "notes": ["Our DFT code projects the states on free atoms' orbitals, made orthogonal by Löwdin's method, and our own script averages over energy, so counts and shares are approximate.", "A shell's centre is the mean energy of the middle 80% of its filled states, over all its element's atoms, and its marks are the means around their 10% and 90% points. Its count includes its share of the bonds, so a formally empty shell has one too.", "Energies are from the Fermi level, and states are counted down to −17 eV. A shell may have gaps between its marks, so its centre is a mean and needn't be a level. Weight in a distant band can pull a mark far out, and the centre too.", "Densities of states are of both spins, and are converged to about 5%, except beside narrow peaks and in dips. Those at the Fermi level are averaged over about 0.1 eV, so beside a steep edge they take in its tail.", "The rest of the states lies in shells that aren't named, such as most elements' outer s, or in no orbital, as between the atoms. Most metals' empty p shells aren't projected on, so their neighbours' counts and shares take in part of that weight.", "The d shell of Sc is wide enough to take in part of the neighbours' states, so its weight in the filled states and at the Fermi level can be too high.", "These states are calculated without spin–orbit coupling, which would split Sn 5p.", "The remaining notes are on the crystal's structure and ground state.", "r²SCAN puts grey tin, the reference for Sn, about 0.1 eV per atom too far below white tin, the metal (against the real difference in Mehl et al., arXiv:2010.07168). So a metal's formation energy can be about 0.1 eV too high for each Sn atom, as our fit to measured intermetallics also finds, with a wide scatter. That changes its energy above the hull only where elemental Sn is a competing phase."], "structure": {"cell": {"a": 3.314, "c": 14.52}, "sites": [["Sc", "1a", 0, 0, 0], ["Sc", "1a", 0, 0, 0.3418], ["Sc", "1b", "1/3", "2/3", 0.5097], ["Ti", "1b", "1/3", "2/3", 0.8406], ["Sn", "1a", 0, 0, 0.6828], ["Sn", "1b", "1/3", "2/3", 0.1699], ["C", "1c", "2/3", "1/3", 0.4262], ["C", "1c", "2/3", "1/3", 0.9119]], "relaxed_in": "r²SCAN", "starting_structure": "a calculated one from the Open Quantum Materials Database"}, "values": {"filled_shells": {"Sc 3d": {"electrons_per_atom": 1.8, "centre_eV": null, "lower_mark_eV": null, "upper_mark_eV": -0.6}, "Ti 3d": {"electrons_per_atom": 2.8, "centre_eV": -2.26, "lower_mark_eV": null, "upper_mark_eV": -0.4}, "Sn 5s": {"electrons_per_atom": 1.5, "centre_eV": -7.24, "lower_mark_eV": -9.7, "upper_mark_eV": -3.1}, "Sn 5p": {"electrons_per_atom": 2.9, "centre_eV": -2.67, "lower_mark_eV": null, "upper_mark_eV": -1.0}, "C 2p": {"electrons_per_atom": 3.5, "centre_eV": -2.54, "lower_mark_eV": -3.9, "upper_mark_eV": -1.5}}, "states_at_the_fermi_level_per_eV_per_atom": 0.4, "mean_states_per_eV_per_atom_in_ranges_from_the_fermi_level": {"−1.5 to 0 eV": 0.41, "−0.3 to 0 eV": 0.29, "0 to 0.3 eV": 0.36, "0 to 1.5 eV": 0.48}, "shares_at_the_fermi_level_percent": {"Sc 3d": 61, "Ti 3d": 18, "Sn 5p": 14, "C 2p": 2, "Sn 5s": 1, "the rest": 4}, "states_at_the_fermi_level_per_eV_per_atom_of_its_element": {"Sc 3d": 0.64, "Ti 3d": 0.56, "Sn 5s": 0.023, "Sn 5p": 0.22, "C 2p": 0.028}}, "ground_state": {"method": "r²SCAN", "program": "our DFT code", "energy_above_hull_meV_per_atom": 36, "magnetic_order": "none"}, "notes_on_the_results": {"notes": ["Part of Sc 3d lies far down, among the s bands, which pull its lower mark down to −7.3 eV, and can pull its centre too, which comes out at −2.33 eV, so neither is given as a value.", "Part of Ti 3d lies far down, among the s bands, which pull its lower mark down to −6.1 eV, so that isn't given as a value.", "Part of Sn 5p lies far down, among the s bands, which pull its lower mark down to −6.8 eV, so that isn't given as a value.", "Within 1.5 eV of the Fermi level the density of states, per eV and atom and averaged over about 0.1 eV, is highest (1.37) at −1.45 eV. It stays above half of that from −2.08 to −1.27 eV, which reaches beyond those 1.5 eV. Within 1.5 eV of the Fermi level it is lowest (0.16) at −0.85 eV."]}, "run_times": {"this_property": ["Our DFT code, r²SCAN single point with density of states (8 atoms, 432 k-points, 2,645-point k-mesh for the density of states): 28 s on 16 vCPUs (Intel Xeon)."]}}